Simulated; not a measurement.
{"formula": "CaCu2AgAl2", "space_group": "Cmmm", "property": "plasma frequency and Fermi velocity", "method": {"name": "r²SCAN", "program": "The DFT code and BoltzTraP2 26.3.1", "known_error": "In our tests on 28 metals, its plasma frequencies missed the measured ones by 13% in the median and were mostly too high, most of all in the magnets Fe and FeSn, at 1.7 and 2.6 times the measured."}, "notes": ["BoltzTraP2 interpolated the bands from 2112 irreducible k-points. The sums over the Fermi surface are at 300 K, without spin–orbit coupling. The plasma frequency is Drude's, unscreened. All electrons are taken to have one mean free path λ, which isn't calculated. Correlations that make electrons heavier are left out."], "values": {"plasma_frequency_eV": 5.31, "rms_fermi_velocity_1e5_m_per_s": 8.81, "resistivity_times_mean_free_path_1e-16_ohm_m2": 16.2, "lowest_plasma_frequency_eV": 3.83, "highest_plasma_frequency_eV": 6.52, "resistivity_times_mean_free_path_along_best_axis_1e-16_ohm_m2": 11.6, "resistivity_times_mean_free_path_along_worst_axis_1e-16_ohm_m2": 27.3}, "structure": {"cell": {"a": 5.131, "b": 9.854, "c": 4.089}, "sites": [["Ca", "2a", 0, 0, 0], ["Cu", "4f", 0.25, 0.25, 0.5], ["Ag", "2c", 0.5, 0, 0.5], ["Al", "4i", 0, 0.3125, 0]], "relaxed_in": "r²SCAN", "starting_structure": "a calculated one from the Open Quantum Materials Database"}, "ground_state": {"method": "r²SCAN", "program": "dft", "energy_above_hull_meV_per_atom": 47, "magnetic_order": "none"}, "notes_on_the_results": {"notes": ["The plasma frequency is 6.52 eV along c, 5.25 along a and 3.83 along b, with a root mean square of 5.31. On their own k-mesh, these sums have 0.24 states per eV and atom at the Fermi level.", "The resistivity times λ is 11.6 × 10⁻¹⁶ Ω m² along c, 16.1 along a and 27.3 along b, with a harmonic mean of 16.2."]}, "run_times": {"this_property": ["r²SCAN single point with band energies (6 atoms, 420 k-points, bands at 137 k-points): 16 s on 4 vCPUs (AMD EPYC).", "r²SCAN single point with band energies, 7 runs (6 atoms, 420 k-points): from 8 s (bands at 320 k-points) to 15 s (bands at 1,056 k-points) on 16 vCPUs (AMD EPYC), summing to 74 s.", "BoltzTraP2, band interpolation and Boltzmann transport, 4 runs (6 atoms, 4 bands): from 11 s (323 irreducible k-points) to 25 s (2,112 irreducible k-points) on 4 vCPUs (Intel Xeon), summing to 62 s.", "Together these used 25 vCPU-minutes."]}}